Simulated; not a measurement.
{"series": "Competing phases: rutile TiO₂ with 1 M for Ti and 2 interstitial H in 8 formula units, in the lowest arrangement found, stress-free", "what_changes": "M", "about": "These values are gathered from the members' own records, and the series may have further members that aren't given here. A pair of members is compared in the methods that have both. The methods disagree on it if two put it in opposite orders, each by more than any stated margin, and it's otherwise too close to tell if one is within that margin. Signs are counted likewise. A percentage is null where the mean size is within the margin. Agreement between methods doesn't show that they're right.", "quantities": [{"quantity": "the anatase phase's energy over the rutile one's, in meV per formula unit", "methods_and_checks": ["DFT in VASP at 0 K, in small ordered cells, from structures that the learned potential PET-MAD proposed. Each functional has its own relaxations, but for HSE06, which is on the r²SCAN+rVV10 structures. Of the checks against measurements that bear on such cells, r²SCAN+rVV10 passed none and missed 1, as the members' records say. A doped cell is one arrangement in one shape of cell, either of which can decide the sign of a change. Every method here puts undoped anatase, brookite and α-PbO₂-type TiO₂ below rutile, though all three are measured to lie above it."], "members": [{"member": "Ba", "note": "The rutile cell is partly rebuilt, since its framework has 3 bonds that the ideal phase lacks. The anatase cell ends in a different form in each functional, so their values are for different structures, in which some distances differ by about 2.0 Å or more, even at one volume.", "r²SCAN+rVV10": -93.4, "PBEsol": -106.5, "LDA": -117.5, "HSE06": -120.7}, {"member": "Be", "note": "The rutile cell is partly rebuilt, since its framework has 1 bond that the ideal phase lacks.", "r²SCAN+rVV10": 64.4, "PBEsol": 16.0, "LDA": 33.8, "HSE06": 5.0}, {"member": "Ca", "r²SCAN+rVV10": -1.4, "PBEsol": -43.7, "LDA": -18.8, "HSE06": -78.1}, {"member": "Mg", "r²SCAN+rVV10": 30.2, "PBEsol": -21.3, "LDA": -4.4, "HSE06": -37.7}, {"member": "Pb", "note": "The rutile cell ends in another form in PBEsol than in the LDA, so their values are for different structures, in which some distances differ by about 0.5 Å or more, even at one volume.", "r²SCAN+rVV10": -75.8, "PBEsol": -97.3, "LDA": -97.4, "HSE06": -117.5}, {"member": "Sr", "note": "The rutile cell ends in another form in PBEsol than in the LDA, so their values are for different structures, in which some distances differ by about 0.6 Å or more, even at one volume. The rutile cell is partly rebuilt, since in r²SCAN+rVV10 and PBEsol its framework has 1 bond that the ideal phase lacks.", "r²SCAN+rVV10": -64.0, "PBEsol": -86.4, "LDA": -85.8, "HSE06": -106.6}, {"member": "Zn", "r²SCAN+rVV10": 38.5, "PBEsol": -16.3, "LDA": 2.5, "HSE06": -32.8}], "agreement": {"margin": 1.5, "all methods": {"on_each_member's_sign": {"agree": 4, "disagree": 2, "too_close_to_tell": 1}, "on_each_pair's_order": {"agree": 21, "disagree": 0}}, "PBEsol against r²SCAN+rVV10": {"on_each_member's_sign": {"agree": 4, "disagree": 2, "too_close_to_tell": 1}, "on_each_pair's_order": {"agree": 21, "disagree": 0}, "mean_difference": -36.3, "mean_absolute_difference_as_percent_of_the_mean_size": 69.1, "mean_absolute_difference_in_changes_between_members_as_percent_of_their_mean_size": 26.5}, "LDA against r²SCAN+rVV10": {"on_each_member's_sign": {"agree": 5, "disagree": 1, "too_close_to_tell": 1}, "on_each_pair's_order": {"agree": 21, "disagree": 0}, "mean_difference": -26.6, "mean_absolute_difference_as_percent_of_the_mean_size": 50.6, "mean_absolute_difference_in_changes_between_members_as_percent_of_their_mean_size": 11.4}, "HSE06 against r²SCAN+rVV10": {"on_each_member's_sign": {"agree": 4, "disagree": 2, "too_close_to_tell": 1}, "on_each_pair's_order": {"agree": 21, "disagree": 0}, "mean_difference": -55.3, "mean_absolute_difference_as_percent_of_the_mean_size": 105.2, "mean_absolute_difference_in_changes_between_members_as_percent_of_their_mean_size": 29.2}}}]}